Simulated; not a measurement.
{"formula": "(NH4)2Fe3(P2O7)2·2H2O", "space_group": "P2_1/c", "property": "effective masses", "method": {"name": "r²SCAN+U+rVV10 without spin–orbit coupling or phonons, as the bare bands' conductivity masses, averaged over each edge's carriers at 300 K", "program": "The DFT code and BoltzTraP2 26.3.1"}, "notes": ["The layers lie in the bc plane.", "A carrier's mass is the harmonic mean over directions.", "The distance to the next band is the least at one k-point, among the states within 0.1 eV of the edge.", "The moments are held in their order, which a real crystal may have lost at 300 K. Another order, even of nearly the same energy, can halve or double a heavy mass.", "Values are capped at 50 mₑ. A heavier mass is only rough, and the interpolation's noise can make it far too light.", "These masses can depend strongly on the U, and with the same U two codes differed by a quarter in one of our tests. Real carriers in such a crystal may hop as small polarons, which are left out.", "Coordinates of k are in the reciprocal axes of the conventional cell.", "The remaining notes are on the crystal's structure and ground state.", "In our tests on oxides, the gap in r²SCAN with a U missed measured ones by 0.5 eV on average, and was about as often too wide as too narrow.", "r²SCAN+U+rVV10 can choose the wrong magnetic order, or give one to a crystal that really has none."], "caution": "Some of these results are doubtful; see the notes after them.", "structure": {"cell": {"a": 9.271, "b": 8.104, "c": 9.377, "beta": 99.44}, "sites": [["N", "4e", 0.4352, 0.2309, 0.0187], ["H", "4e", 0.2166, 0.0253, 0.7409], ["H", "4e", 0.3738, 0.5123, 0.2043], ["H", "4e", 0.3514, 0.1964, 0.5401], ["H", "4e", 0.4374, 0.1223, 0.0783], ["H", "4e", 0.4243, 0.203, 0.9115], ["H", "4e", 0.4637, 0.7113, 0.9476], ["Fe", "2a", 0, 0, 0], ["Fe", "4e", 0.1338, 0.6384, 0.9984], ["P", "4e", 0.0964, 0.2031, 0.2895], ["P", "4e", 0.3015, 0.5558, 0.7346], ["O", "4e", 0.003, 0.2088, 0.1396], ["O", "4e", 0.0394, 0.0784, 0.3876], ["O", "4e", 0.1278, 0.1297, 0.8605], ["O", "4e", 0.189, 0.6207, 0.6104], ["O", "4e", 0.2538, 0.1348, 0.2618], ["O", "4e", 0.2695, 0.507, 0.1617], ["O", "4e", 0.3008, 0.6474, 0.8758], ["O", "4e", 0.4542, 0.5386, 0.6991]], "relaxed_in": "r²SCAN+U+rVV10 (U = 2.5 eV on Fe)", "starting_structure": "a measured one from the Crystallography Open Database"}, "values": {"electron_mass_mₑ": 45, "electron_masses_by_direction_mₑ": {"at 9° from a": 35, "at 9° from the normal to the ab plane": 42, "along b": "over 50"}, "electron_mass_within_layers_mₑ": "over 50", "electron_density_of_states_mass_mₑ": 6.2, "effective_density_of_conduction_states_at_300_K_per_cm3": 3.9e+20, "conduction_bottom_at": "Γ", "distance_to_the_next_conduction_band_of_its_spin_eV": 0.11, "hole_mass_mₑ": 41, "hole_masses_by_direction_mₑ": {"along b": 14, "at 4° from the normal to the bc plane": "over 50", "at 4° from c": "over 50"}, "hole_mass_within_layers_mₑ": 28, "hole_density_of_states_mass_mₑ": 16, "effective_density_of_valence_states_at_300_K_per_cm3": 1.6e+21, "valence_top_at": "zone-boundary point k = (0.5, 0.5, −0.5)", "distance_to_the_next_valence_band_of_its_spin_eV": 0.02}, "ground_state": {"method": "r²SCAN+U+rVV10", "program": "dft", "energy_above_hull_meV_per_atom": 0, "magnetic_order": "antiferromagnetic"}, "notes_on_the_results": {"notes": ["Electrons, whose edge lies at Γ: 35.4 mₑ at 9° from a, 42.1 at 9° from the normal to the ab plane and 69 along b, with a harmonic mean of 45.2. Within the layers the mass runs from 41.4 mₑ along c to 69 along b, with a harmonic mean of 52, or 45.3 with the heavier counted as 50. Their density-of-states mass, with all bands and valleys, is 6.22 mₑ. At the edge's own wavevector, the next band of its spin lies 0.11 eV higher. Among the states within 0.1 eV of the edge, that vertical distance is no smaller.", "Holes, whose edge lies at the zone-boundary point k = (0.5, 0.5, −0.5): 13.8 mₑ along b, 4500 at 4° from the normal to the bc plane and over 25000 at 4° from c, with a harmonic mean of 41.2. Within the layers the mass runs from 13.8 mₑ along b to 25000 along c, with a harmonic mean of 27.5, or 21.6 with the heavier counted as 50. Their density-of-states mass, with all bands and valleys, is 16.2 mₑ. At the edge's own wavevector, the next band of its spin lies 0.13 eV lower. Among the states within 0.1 eV of the edge, that vertical distance falls to about 0.02 eV."], "on_the_method": {"known_error": "We have no test on magnets or on bands as narrow as its electrons' and holes', whose masses depend strongly on the functional and the U, and whose real carriers often hop as small polarons."}}, "run_times": {"this_property": ["r²SCAN+U+rVV10 single point with band energies, 6 runs (74 atoms, 54 k-points, spin-polarised): from 58 s (bands at 1 k-point) to 7.0 min (bands at 320 k-points) on 16 vCPUs (AMD EPYC), summing to 22 min.", "BoltzTraP2, band interpolation and Boltzmann transport (74 atoms, 20 bands, 226 irreducible k-points): 5 s on 4 vCPUs (Intel Xeon).", "Together these used 5.9 vCPU-hours."]}}